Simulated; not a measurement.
{"formula": "HfZr2Se6", "space_group": "P-31m", "property": "band gap under pressure", "method": {"name": "r²SCAN+rVV10, from cells of slightly less and more volume with the shape and atoms relaxed, at 0 K", "program": "dft", "known_error": "In our tests of r²SCAN on nine mostly stiff crystals without moments, the gap's dE/d ln V was on average 1.0 eV from the measured one and its dE/dP 7 meV per GPa, though a soft crystal's error per GPa can be many times that."}, "notes": ["Its molecules, chains or layers are only weakly bound to one another, so the modulus, and any slope per GPa, is rough.", "The slopes leave out spin–orbit coupling, which can change them.", "The remaining notes are on the crystal's structure and ground state.", "With spin–orbit coupling a gap in r²SCAN+rVV10 is usually too narrow, so it needn't be nearer the real one than the gap without."], "caution": "Some of these results are doubtful; see the notes after them.", "values": {"gap_slope_with_pressure_meV_per_GPa": null, "gap_slope_with_log_volume_eV": null, "least_direct_gap_slope_with_log_volume_eV": null, "hydrostatic_bulk_modulus_GPa": 28.8}, "structure": {"cell": {"a": 6.54, "c": 6.192}, "sites": [["Hf", "1a", 0, 0, 0], ["Zr", "2c", "1/3", "2/3", 0], ["Se", "6k", 0.3306, 0, 0.2528]], "relaxed_in": "r²SCAN+rVV10", "starting_structure": "a calculated one from the Alexandria database"}, "ground_state": {"method": "r²SCAN+rVV10", "program": "dft", "energy_above_hull_meV_per_atom": 0, "band_gap_eV": 0.65, "band_gap_with_spin_orbit_eV": 0.51, "magnetic_order": "none"}, "notes_on_the_results": {"notes": ["With 2% less and more volume (steps of 0.02 in ln V), and the shape and atoms relaxed, the pressure changes by +0.64 and −0.51 GPa, which is a bulk modulus of 28.8 GPa. Each 1% of volume changes a by 0.15% and c by 0.70%.", "The r²SCAN+rVV10 gap changes by −109 meV when squeezed and by +79 meV when stretched. Those make no single slope. The squeezed side alone gives a dE/d ln V of 5.45 eV and the stretched side 3.93, and neither counts as a result.", "The least direct gap changes by −55 meV when squeezed and by +34 meV when stretched. Those make no single slope. The squeezed side alone gives a dE/d ln V of 2.75 eV and the stretched side 1.69, and neither counts as a result.", "The remaining notes are on the crystal's structure and ground state.", "At its size, the gap in r²SCAN+rVV10 is typically 20 to 40% too narrow, by our tests, and can be under half the real one."]}, "run_times": {"this_property": ["r²SCAN+rVV10 relaxation in a fixed cell, 5 runs (9 atoms, 192 k-points): from 8 s (2 steps) to 15 s (3 steps) on 16 vCPUs (AMD EPYC), summing to 53 s.", "r²SCAN+rVV10 single point with band energies, 3 runs (9 atoms, 5×5×5 k-mesh, bands at 20 k-points): 12 to 13 s each on 4 vCPUs (AMD EPYC), summing to 37 s.", "Together these used 17 vCPU-minutes."]}}